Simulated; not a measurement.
{"formula": "NaPtPuO6", "space_group": "P-31c", "property": "magnetic ground state among collinear orders", "method": {"name": "r²SCAN", "program": "dft", "known_error": "On compounds of Ce, Yb and the actinides in our tests, it told rightly whether a magnet has a net moment or is an antiferromagnet in 29 of 41, and gave moments to 30 of 43 that have no magnetic order."}, "notes": ["The moments are spins alone, and a site's is that within a sphere whose radius is about 0.4 of its atom's shortest bond.", "The values with spin–orbit coupling rest on a further run, with no atom moved and the spins started along c. All the others leave it out. A small change in an actinide's spin doesn't show that the coupling matters little.", "A partly filled 5f shell has several states in r²SCAN, and a calculation can end in one that is up to 0.1 eV per atom above the lowest, with another gap and another ranking of the magnetic orders.", "The moments on plutonium are the spins alone, without the orbital moment, which opposes the spin and is usually as large or larger. The real moments on plutonium, and their order, may be quite different, or they may vanish.", "r²SCAN puts the filled 5f levels of plutonium too high and the empty ones too low, so the real gap may be much wider than r²SCAN's, as it was by 1.5 to 2 eV in our tests of three dioxides.", "With spin–orbit coupling a gap in r²SCAN is usually too narrow, so it needn't be nearer the real one than the gap without."], "caution": "Some of these results are doubtful; see the notes after them.", "values": {"magnetic_order": "ferromagnetic", "kind_of_order_is_decided_in_this_method": false, "net_moment_μB_per_formula_unit": 1.0, "magnetisation_T": 0.095, "site_moments_μB": {"Pt": -0.03, "Pu": 1.27, "O": -0.08}, "with_spin_orbit": {"sizes_of_spin_moments_μB": {"Pu": 1.14}, "net_spin_moment_μB_per_formula_unit": 0.96}, "without_it_on_the_same_k_points": {"sizes_of_spin_moments_μB": {"Pu": 1.27}, "net_spin_moment_μB_per_formula_unit": 1.0}, "list_of_orders": [{"order": "parallel spins", "energy_meV_per_magnetic_atom": 0}, {"order": "spins opposed in none of the Pu–Pu pairs at 5.23 Å and all at 5.98 Å", "energy_meV_per_magnetic_atom": 0.0}, {"order": "spins opposed in none of the Pu–Pu pairs at 5.23 Å and half at 5.98 Å", "energy_meV_per_magnetic_atom": 0.0}, {"order": "spins opposed in 2/3 of the Pu–Pu pairs at 5.23 Å and 1/3 at 5.98 Å", "energy_meV_per_magnetic_atom": 0.2}]}, "structure": {"cell": {"a": 5.227, "c": 10.336}, "sites": [["Na", "2b", 0, 0, 0], ["Pt", "2c", "1/3", "2/3", 0.25], ["Pu", "2d", "2/3", "1/3", 0.25], ["O", "12i", 0.0017, 0.3543, 0.1443]], "relaxed_in": "r²SCAN", "starting_structure": "a calculated one from the Alexandria database"}, "ground_state": {"method": "r²SCAN", "program": "dft", "energy_above_hull_meV_per_atom": 110}, "notes_on_the_results": {"notes": ["By their coarse meshes of k-points, the list's energies can be several meV off.", "The lowest orders that were compared lie within 1 meV per magnetic atom of each other, so in this method the crystal would order only below about 10 K, if at all, unless other pairs of spins couple more strongly.", "The magnetic order is undecided, since the lowest states are too close to rank with confidence. One of them has opposed spins and no net moment, and the values are for another.", "This is the lowest state found from seven collinear starts. The list's distances and energies, per Pu, are from rougher runs with fewer k-points, on the structure relaxed from parallel spins. With the full k-points, and relaxed only where that promised a gain, the best other state lies within 0.1 meV per Pu of it. In the rougher runs, an opposed order at +0.2 meV per Pu has a gap in r²SCAN that is 0.07 eV wider than parallel spins'. The list leaves out further states, from +0.2 up."]}}